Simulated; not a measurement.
{"formula": "TlClO4", "space_group": "Pnma", "property": "Seebeck coefficient against doping and temperature", "of": {"carriers": "electrons"}, "method": {"name": "Boltzmann equation at a constant relaxation time, on r²SCAN's bands with spin–orbit coupling", "program": "The DFT code and BoltzTraP2 26.3.1", "known_error": "In our only tests with gaps over 1 eV in r²SCAN, on three oxides and TiCoSb, whose gaps reach 2.2 eV, it fell short of all 14 measured coefficients, typically by a third. Our checks add no k-points between the lines that a note describes, so a value can occasionally be off by several times what they show, above all where many bands cross near an edge, as in a supercell."}, "notes": ["Each mass is that of one parabolic band with as many electrons and the same conductivity or Seebeck coefficient.", "The values without an axis are for grains of all orientations side by side.", "While one sign of carrier conducts, the coefficient depends on how the relaxation time changes with energy, and not on its length. The second set of values has scattering in proportion to the density of states, which in doped crystals missed measurements by more, nearly always falling short, and sometimes had the wrong sign.", "Doping only moves the Fermi level in the static crystal's bands, which is crude at 10²¹ per cm³. Phonon drag and polarons are left out, and whether the crystal can be so doped or so heated isn't calculated.", "The remaining notes are on the crystal's structure and ground state.", "The gap in r²SCAN is typically 20 to 30% too narrow, by our tests.", "With spin–orbit coupling a gap in r²SCAN is usually too narrow, so it needn't be nearer the real one than the gap without."], "caution": "The crystal's structure or ground state is in some doubt; see the notes after the results.", "structure": {"cell": {"a": 9.28, "b": 5.77, "c": 7.476}, "sites": [["Tl", "4c", 0.1782, 0.25, 0.1673], ["Cl", "4c", 0.0723, 0.25, 0.6901], ["O", "4c", 0.192, 0.25, 0.5652], ["O", "4c", 0.4369, 0.25, 0.9041], ["O", "8d", 0.0822, 0.045, 0.8035]], "relaxed_in": "r²SCAN", "starting_structure": "a calculated one from the Materials Cloud three-dimensional crystals database, as copied in the data set Massive Atomic Diversity"}, "values": {"net_doping_per_cm3": [1e+18, 1e+19, 1e+20, 1e+21], "seebeck_coefficient_microvolt_per_K": {"300 K": [-550, -354, -176, -67], "600 K": [-665, -467, -276, -112], "900 K": [-721, -523, -327, -143]}, "seebeck_coefficient_with_scattering_by_density_of_states_microvolt_per_K": {"300 K": [-488, -291, -109, -21], "600 K": [-580, -382, -191, -45], "900 K": [-641, -443, -248, -75]}, "seebeck_coefficient_by_axis_microvolt_per_K": {"a": {"300 K": [-548, -351, -173, -66], "600 K": [-662, -465, -274, -114], "900 K": [-722, -524, -328, -146]}, "b": {"300 K": [-556, -360, -184, -70], "600 K": [-671, -473, -280, -104], "900 K": [-718, -519, -322, -131]}, "c": {"300 K": [-548, -351, -172, -65], "600 K": [-663, -465, -274, -116], "900 K": [-723, -525, -330, -149]}}, "conductivity_over_relaxation_time_1e18_per_ohm_m_s": {"300 K": [0.03, 0.3, 2.9, 24], "600 K": [0.026, 0.26, 2.5, 20], "900 K": [0.02, 0.2, 2.0, 17]}, "conductivity_over_relaxation_time_by_axis_1e18_per_ohm_m_s": {"a": {"300 K": [0.029, 0.28, 2.7, 21], "600 K": [0.024, 0.24, 2.3, 19], "900 K": [0.019, 0.19, 1.8, 15]}, "b": {"300 K": [0.025, 0.25, 2.5, 24], "600 K": [0.023, 0.23, 2.3, 19], "900 K": [0.018, 0.18, 1.8, 15]}, "c": {"300 K": [0.036, 0.36, 3.5, 27], "600 K": [0.03, 0.3, 2.9, 23], "900 K": [0.024, 0.24, 2.3, 20]}}, "fermi_level_above_the_conduction_band_bottom_eV": {"300 K": [-0.1, -0.04, 0.04, 0.18], "600 K": [-0.26, -0.14, -0.02, 0.15], "900 K": [-0.46, -0.28, -0.1, 0.11]}, "conductivity_mass_in_electron_masses": {"300 K": [0.94, 0.95, 0.97, 1.2], "600 K": [1.1, 1.1, 1.1, 1.4], "900 K": [1.4, 1.4, 1.4, 1.7]}, "seebeck_mass_in_electron_masses": {"300 K": [1.5, 1.6, 1.7, 2.3], "600 K": [1.9, 1.9, 1.9, 2.1], "900 K": [1.9, 1.9, 2.0, 1.9]}, "highest_power_factor_over_relaxation_time_1e10_W_per_m_K2_s": {"300 K": 12, "600 K": 28, "900 K": 36}, "doping_at_that_power_factor_per_cm3": {"300 K": 5e+20, "600 K": 5e+20, "900 K": 6e+20}, "seebeck_coefficient_at_that_power_factor_microvolt_per_K": {"300 K": -94, "600 K": -152, "900 K": -178}, "with_a_coefficient_of_at_least_100_microvolt_per_K": {"highest_power_factor_over_relaxation_time_1e10_W_per_m_K2_s": {"300 K": 12}, "doping_at_that_power_factor_per_cm3": {"300 K": 4e+20}, "seebeck_coefficient_at_that_power_factor_microvolt_per_K": {"300 K": -102}}, "gap_of_these_bands_eV": 5.07}, "ground_state": {"method": "r²SCAN", "program": "dft", "energy_above_hull_meV_per_atom": 104, "magnetic_order": "none"}, "notes_on_the_results": {"notes": ["The bands have a gap of 5.07 eV, against a gap of 5.35 eV without spin–orbit coupling.", "Within 0.3 eV of their bottom, the conduction bands have minima at the zone-boundary point k = (0, 0.5, 0.5) (one valley, shared by 2 bands) and at a point near k = (0, 0, 0.27) (2 valleys, 0.10 eV higher). Here k is in the reciprocal axes of the conventional cell. Valleys with a barrier of under 15 meV between them count as one. Where two bands cross, the interpolation can make the crossing look like a valley.", "The sums count the calculated bands' states within 1.2 eV of the band edges, with BoltzTraP2's limit on the Fermi function's argument (fd._FD_XMAX) set to 60. For the second set, our script finds the mean squared velocity at each energy in bins of 0.005 meV, on up to eight randomly shifted k-meshes.", "BoltzTraP2 interpolated the bands from 313 k-points that symmetry leaves distinct, and misses further points near the edges by about 1 meV. The crystal's lattice planes lie up to 9.3 Å apart, so each k-point near a band edge was put on a line of 12 across the zone, at right angles to those planes. As a check, the sums were repeated with lines of half as many, and with a Fourier series that is smoother from one line to the next, each time with other random shifts. That changes the given tables of Seebeck coefficients and conductivities by 3% or less, with a coefficient's size taken as at least 86 μV/K and at most 500.", "The highest power factor is sought among the dopings of 10¹⁷ to 10²¹ per cm³ that give the coefficient the carriers' own sign, and leave the Fermi level within 0.5 eV of the gap. At 300 K its coefficient is under 100 μV/K in size, so the carriers' own conduction of heat would leave a poor thermoelectric.", "The remaining notes are on the crystal's structure and ground state.", "Learned potentials relaxed some other structures of this formula and put them higher, and DFT didn't calculate them, so one may still be lower."]}, "run_times": {"this_property": ["r²SCAN+SOC single point with band energies, 3 runs (24 atoms, 24 k-points): from 30 s (bands at 8 k-points) to 2.3 min (bands at 112 k-points) on 16 vCPUs (Intel Xeon), summing to 3.4 min.", "r²SCAN+SOC single point with band energies (24 atoms, 24 k-points, bands at 209 k-points): 2.0 min on 16 vCPUs (Intel Xeon).", "BoltzTraP2, band interpolation and Boltzmann transport, 3 runs (24 atoms, 20 bands): from 32 s (313 irreducible k-points) to 36 s (176 irreducible k-points) on 4 vCPUs (Intel Xeon), summing to 1.7 min.", "BoltzTraP2, band interpolation and search for valleys (24 atoms, 20 bands, 110 irreducible k-points): 3 s on 4 vCPUs (AMD EPYC).", "Together these used 93 vCPU-minutes."]}}